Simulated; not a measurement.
{"formula": "CoRuGaAl", "space_group": "F-43m", "property": "magnetic moments under pressure", "method": {"name": "r²SCAN, from cells of slightly less and more volume with the shape and atoms relaxed, at 0 K", "program": "dft", "known_error": "In our tests of r²SCAN on three strongly magnetic metals, the net moment's fall with pressure was within 12% of the measured one in two of them, but three times too small in YFe₂, and in 29 crystals whose d ln m/d ln V was 1 or more, another meta-GGA found no magnetic order in half, and typically differed by a factor of two in the rest."}, "notes": ["The remaining notes are on the crystal's structure and ground state.", "r²SCAN puts the magnetic metals Cr, Fe and Co too low in energy beside many of their compounds, so one that has been made can seem unstable, most of all where that element is among its competing phases."], "caution": "The crystal's structure or ground state is in some doubt; see the notes after the results.", "values": {"log_moment_slope_with_log_volume": 6.93, "hydrostatic_bulk_modulus_GPa": 186}, "structure": {"cell": {"a": 5.854}, "sites": [["Co", "4a", 0, 0, 0], ["Ru", "4b", 0.5, 0.5, 0.5], ["Ga", "4c", 0.25, 0.25, 0.25], ["Al", "4d", 0.75, 0.75, 0.75]], "relaxed_in": "r²SCAN", "starting_structure": "a calculated one from the Alexandria database"}, "ground_state": {"method": "r²SCAN", "program": "dft", "energy_above_hull_meV_per_atom": 32, "magnetic_order": "antiferromagnetic"}, "notes_on_the_results": {"notes": ["With 2% less and more volume (steps of 0.02 in ln V), and the shape and atoms relaxed, in the same magnetic order, the pressure changes by +3.89 and −3.54 GPa, which is a bulk modulus of 186 GPa.", "The integral of the spin density's size, which is 0.25 μB per atom, changes by −14.80% when squeezed and by +12.93% when stretched, so d ln m/d ln V is 6.93.", "The remaining notes are on the crystal's structure and ground state.", "Only some starts reach its moments, and DFT often gives such a metal moments that the real one lacks, so this one's may not be real."]}, "run_times": {"this_property": ["r²SCAN relaxation in a fixed cell, 5 runs (8 atoms, 864 k-points, spin-polarised): from 12 s (1 step) to 18 s (3 steps) on 16 vCPUs (AMD EPYC), summing to 74 s."]}}